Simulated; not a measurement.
{"formula": "NaTl2PuCl6", "space_group": "P2_1/c", "property": "Bader charges", "method": {"name": "r²SCAN+U (U = 1 eV on Pu), with Bader's analysis of the density", "program": "our DFT code", "known_error": "In our tests on over 100 crystals, our DFT code's and VASP's mean charges of an element differed by 0.01 e in the median, and by about 0.3 e at most, in perchlorates, where our DFT code's match a calculation with all the electrons."}, "notes": ["A Bader charge is not an oxidation state: in a salt it's usually smaller, and in an alloy it also counts how the atoms share the space.", "Our own script averages the atoms' charges, and gives any maximum of the density on a bond between two like atoms of a non-metal or metalloid to those atoms.", "The values leave out spin–orbit coupling.", "The remaining notes are on the crystal's structure and ground state.", "With spin–orbit coupling a gap in r²SCAN+U is usually too narrow, so it needn't be nearer the real one than the gap without.", "r²SCAN+U can choose the wrong magnetic order, or give one to a crystal that really has none."], "caution": "The crystal's structure or ground state is in some doubt; see the notes after the results.", "structure": {"cell": {"a": 7.293, "b": 7.744, "c": 12.741, "beta": 124.02}, "sites": [["Na", "2a", 0, 0, 0], ["Tl", "4e", 0.2241, 0.0726, 0.7475], ["Pu", "2d", 0.5, 0, 0.5], ["Cl", "4e", 0.1491, 0.1916, 0.4543], ["Cl", "4e", 0.2615, 0.7015, 0.4509], ["Cl", "4e", 0.3504, 0.024, 0.2514]], "relaxed_in": "r²SCAN+U (U = 1 eV on Pu)", "starting_structure": "a calculated one from the Alexandria database"}, "values": {"mean_charges_e": {"Na": 0.89, "Tl": 0.78, "Pu": 2.06, "Cl": -0.75}, "mean_basin_volumes_Å3": {"Na": 9.3, "Tl": 32.5, "Pu": 20.2, "Cl": 33.9}}, "ground_state": {"method": "r²SCAN+U", "program": "our DFT code", "energy_above_hull_meV_per_atom": 23, "magnetic_order": "ferromagnetic", "kind_of_order_is_decided_in_this_method": false}, "notes_on_the_results": {"notes": ["The remaining notes are on the crystal's structure and ground state.", "The ground state's moments on plutonium are the spins alone, without the orbital moments that spin–orbit coupling brings. The real moments on plutonium, and their order, may be quite different, or they may vanish.", "The magnetic order is undecided, since the lowest states are too close to rank with confidence. The spins lie 7.3 Å or more apart and hardly couple, so they would be paramagnetic at all but the lowest temperatures."]}, "run_times": {"this_property": ["Our DFT code, r²SCAN+U single point with Bader charges (20 atoms, 72 k-points, spin-polarised): 72 s on 16 vCPUs (Intel Xeon)."]}}